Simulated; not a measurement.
{"formula": "C6H10Cl2Cu2N2O2", "space_group": "C2/c", "property": "orbital make-up of the electronic states", "method": {"name": "r²SCAN+rVV10, with Löwdin's projections of the states", "program": "our DFT code", "known_error": "In our tests on 61 crystals, our DFT code and VASP agreed within 0.05 eV on a centre and 1 point on a share nine times in ten, but another choice of orbitals often changes a share by 10 to 60% of itself, and typically moves a centre by 0.1 eV, or by 0.3 for an early metal's d and 0.7 for a metal's p."}, "notes": ["Our DFT code projects the states on free atoms' orbitals, made orthogonal by Löwdin's method, and our own script averages over energy, so counts and shares are approximate.", "A shell's centre is the mean energy of the middle 80% of its filled states, over all its element's atoms, and its marks are the means around their 10% and 90% points. Its count includes its share of the bonds, so a formally empty shell has one too.", "Energies are from the valence-band top, and states are counted down to −12 eV. A shell may have gaps between its marks, so its centre is a mean and needn't be a level. Weight in a distant band can pull a mark far out, and the centre too.", "The shares of the highest filled and the lowest empty state are means over any states that are degenerate with them. Those within 0.3 eV can differ, since a flatter band nearby can outweigh that state.", "The rest of the states lies in shells that aren't named, such as most elements' outer s, or in no orbital, as between the atoms. Most metals' empty p shells aren't projected on, so their neighbours' counts and shares take in part of that weight.", "The remaining notes are on the crystal's structure and ground state.", "r²SCAN binds monovalent Cu in halides too weakly against divalent Cu and the metal, by 0.3 to 0.5 eV for each Cu atom in our tests against measurement. So it makes the real CuCl, CuBr and CuI unstable, and halides with less Cu too stable.", "r²SCAN+rVV10 puts Cu's and Ag's filled d levels too high, so such a compound's gap is typically 0.6 to 1.1 eV too narrow, and can close."], "caution": "Some of these results are doubtful; see the notes after them.", "structure": {"cell": {"a": 13.391, "b": 13.189, "c": 6.196, "beta": 98.85}, "sites": [["N", "8f", 0.1103, 0.1824, 0.2748], ["H", "8f", 0.0377, 0.0892, 0.0285], ["H", "8f", 0.0375, 0.2758, 0.0276], ["H", "8f", 0.0948, 0.3407, 0.263], ["H", "8f", 0.0948, 0.0238, 0.2647], ["H", "8f", 0.1259, 0.1822, 0.4418], ["Cu", "8f", 0.2494, 0.1719, 0.1848], ["C", "8f", 0.0501, 0.2741, 0.2067], ["C", "8f", 0.0502, 0.0906, 0.2073], ["C", "8f", 0.157, 0.4167, 0.7039], ["O", "8f", 0.0966, 0.4729, 0.6296], ["Cl", "8f", 0.1984, 0.1569, 0.8008]], "relaxed_in": "r²SCAN+rVV10", "starting_structure": "a measured one from the Crystallography Open Database"}, "values": {"filled_shells": {"N 2p": {"electrons_per_atom": 3.8, "centre_eV": -5.64, "lower_mark_eV": -10.2, "upper_mark_eV": -1.3}, "H 1s": {"electrons_per_atom": 0.6, "centre_eV": -5.87, "lower_mark_eV": -10.7, "upper_mark_eV": -3.5}, "Cu 3d": {"electrons_per_atom": 9.6, "centre_eV": -1.51, "lower_mark_eV": -3.8, "upper_mark_eV": -0.4}, "C 2p": {"electrons_per_atom": 2.6, "centre_eV": -5.92, "lower_mark_eV": -8.5, "upper_mark_eV": -3.0}, "O 2p": {"electrons_per_atom": 4.4, "centre_eV": -6.99, "lower_mark_eV": -9.6, "upper_mark_eV": -5.0}, "Cl 3p": {"electrons_per_atom": 5.7, "centre_eV": -2.73, "lower_mark_eV": -4.1, "upper_mark_eV": -0.6}}, "shares_within_0.3_eV_of_the_valence_band_top_percent": {"Cu 3d": 50, "Cl 3p": 19, "N 2p": 16, "C 2p": 6, "O 2p": 2, "H 1s": 1, "the rest": 6}, "shares_within_0.3_eV_of_the_conduction_band_bottom_percent": {"C 2p": 58, "O 2p": 22, "Cu 3d": 7, "H 1s": 2, "Cl 3p": 1, "the rest": 10}, "shares_of_the_highest_filled_state_percent": {"Cu 3d": 45, "N 2p": 20, "Cl 3p": 17, "C 2p": 8, "H 1s": 2, "O 2p": 2, "the rest": 6}, "shares_of_the_lowest_empty_state_percent": {"C 2p": 58, "O 2p": 22, "Cu 3d": 7, "H 1s": 2, "the rest": 10}}, "ground_state": {"method": "r²SCAN+rVV10", "program": "our DFT code", "energy_above_hull_meV_per_atom": 223, "magnetic_order": "none"}, "notes_on_the_results": {"notes": ["What a shell has below the lowest energy that is counted, as in the 2s bands of N, O and F, is left out, so its count can be short. That limit may run through a band here, so the marks and centres of N 2p and H 1s may depend on it."]}, "run_times": {"this_property": ["Our DFT code, r²SCAN+rVV10 single point with density of states (48 atoms, 36 k-points, 324-point k-mesh for the density of states): 1.8 min on 16 vCPUs (AMD EPYC)."]}}